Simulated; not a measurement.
{"formula": "Ac2MgNbO6", "space_group": "P2_1/c", "property": "magnetic ground state among collinear orders", "method": {"name": "r²SCAN", "program": "dft", "known_error": "On insulators without a U in our tests, it told rightly whether a magnet has a net moment or is an antiferromagnet in 124 of 135, missed measured ordered moments by 0.4 μB on average, and gave an order to 9 of 22 that really have none."}, "notes": ["The moments are spins alone, and a site's is that within a sphere whose radius is about 0.4 of its atom's shortest bond. That holds only a third to three quarters of a 4d or 5d ion's spin.", "The values with spin–orbit coupling rest on a further run, with no atom moved and the spins started along c. All the others leave it out."], "caution": "Some of these results are doubtful; see the notes after them.", "values": {"magnetic_order": "ferromagnetic", "kind_of_order_is_decided_in_this_method": false, "net_moment_μB_per_formula_unit": 1.0, "magnetisation_T": 0.087, "site_moments_μB": {"Nb": 0.43}, "with_spin_orbit": {"sizes_of_spin_moments_μB": {"Nb": 0.43}, "net_spin_moment_μB_per_formula_unit": 1.0}, "without_it_on_the_same_k_points": {"sizes_of_spin_moments_μB": {"Nb": 0.43}, "net_spin_moment_μB_per_formula_unit": 1.0}, "list_of_orders": [{"order": "parallel spins", "energy_meV_per_magnetic_atom": 0}, {"order": "spins opposed in all of the Nb–Nb pairs at 5.69 Å, half at 5.75 Å and none at 5.81 Å", "energy_meV_per_magnetic_atom": 0.6}, {"order": "spins opposed in none of the Nb–Nb pairs at 5.69 Å, half at 5.75 Å and none at 5.81 Å", "energy_meV_per_magnetic_atom": 0.7}, {"order": "spins opposed in none of the Nb–Nb pairs at 5.69 Å, all at 5.75 Å and none at 5.81 Å", "energy_meV_per_magnetic_atom": 1.8}]}, "structure": {"cell": {"a": 5.81, "b": 5.692, "c": 9.969, "beta": 125.49}, "sites": [["Mg", "2a", 0, 0, 0], ["Ac", "4e", 0.2549, 0.0358, 0.751], ["Nb", "2d", 0.5, 0, 0.5], ["O", "4e", 0.1824, -0.0003, 0.2521], ["O", "4e", 0.2489, 0.711, 0.0317], ["O", "4e", 0.3232, 0.2208, 0.0419]], "relaxed_in": "r²SCAN", "starting_structure": "a calculated one from the Alexandria database"}, "ground_state": {"method": "r²SCAN", "program": "dft", "energy_above_hull_meV_per_atom": 25}, "notes_on_the_results": {"notes": ["By their coarse meshes of k-points, the list's energies can be several meV off.", "The magnetic order is undecided, since the lowest states are too close to rank with confidence. One of them has opposed spins and no net moment, and the values are for another.", "This is the lowest state found from nine collinear starts. The list's distances and energies, per Nb, are from rougher runs with fewer k-points, on the structure relaxed from parallel spins. With the full k-points, and relaxed only where that promised a gain, the best other state lies 0.6 meV per Nb higher. The gap depends on the order: in r²SCAN and on the same k-points, another state, with opposed spins and no net moment, has a gap that is 0.13 eV wider. The list leaves out further states, from +1.9 up.", "Without a U, the gap in r²SCAN of a compound with moments on an open d shell can be several times too narrow."]}}